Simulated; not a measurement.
{"formula": "CsCrP2SeS6", "space_group": "C2", "property": "Bader charges", "method": {"name": "r²SCAN+rVV10, with Bader's analysis of the density", "program": "our DFT code", "known_error": "In our tests on over 100 crystals, our DFT code's and VASP's mean charges of an element differed by 0.01 e in the median, and by about 0.3 e at most, in perchlorates, where our DFT code's match a calculation with all the electrons."}, "notes": ["A Bader charge is not an oxidation state: in a salt it's usually smaller, and in an alloy it also counts how the atoms share the space.", "Our own script averages the atoms' charges, and gives any maximum of the density on a bond between two like atoms of a non-metal or metalloid to those atoms.", "The remaining notes are on the crystal's structure and ground state.", "Without a U, the gap in r²SCAN+rVV10 of a compound with moments on an open d shell can be several times too narrow.", "r²SCAN+rVV10 can choose the wrong magnetic order, or give one to a crystal that really has none."], "structure": {"cell": {"a": 8.749, "b": 9.496, "c": 6.854, "beta": 96.82}, "sites": [["Cs", "2a", 0, 0, 0], ["Cr", "2b", 0, 0.6044, 0.5], ["P", "4c", 0.205, 0.2548, 0.577], ["Se", "2b", 0, 0.1069, 0.5], ["S", "4c", 0.1404, 0.4298, 0.7119], ["S", "4c", 0.1556, 0.6335, 0.2333], ["S", "4c", 0.1788, 0.7768, 0.6593]], "relaxed_in": "r²SCAN+rVV10", "starting_structure": "a calculated one from the Open Quantum Materials Database"}, "values": {"mean_charges_e": {"Cs": 0.85, "Cr": 1.42, "P": 1.44, "Se": -0.27, "S": -0.81}, "mean_basin_volumes_Å3": {"Cs": 37.7, "Cr": 9.9, "P": 11.0, "Se": 28.1, "S": 30.2}}, "ground_state": {"method": "r²SCAN+rVV10", "program": "our DFT code", "energy_above_hull_meV_per_atom": 1, "magnetic_order": "antiferromagnetic"}, "run_times": {"this_property": ["Our DFT code, r²SCAN+rVV10 single point with Bader charges (22 atoms, 72 k-points, spin-polarised): 1.9 min on 16 vCPUs (Intel Xeon)."]}}